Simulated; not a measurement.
{"formula": "Na2UO4", "space_group": "Pbam", "property": "phonon spectrum", "method": {"name": "harmonic phonons by finite displacements in r²SCAN", "program": "The DFT code for the forces and phonopy 4.13 for the interpolation, with our own scripts for the force constants and sums", "known_error": "In our tests of r²SCAN on insulators without moments, the highest optical frequency at Γ, without any longitudinal shift, was typically 1.3% from the measured one (91 crystals) and the entropy at 298 K 1.2% (62), with nine in ten within about 6 and 4%, but one soft polar mode was 30% too low."}, "notes": ["The force constants are from frozen waves at 9 distinct wavevectors, on a superlattice that is at least 13 Å across.", "The LO–TO splitting is from Born charges and ε∞ found by perturbation theory with r²SCAN.", "The optical frequencies at Γ are without the shift of the longitudinal modes.", "The sums over the modes are given whether or not the crystal survives to each temperature, and leave out anharmonicity and thermal expansion.", "An instability between the calculated wavevectors could be missed, as could a weak one to a uniform strain.", "The Debye temperature is that of a Debye spectrum with the same mean frequency, and can lie far from the usual one, which rests on the sound waves.", "The dispersion's lines are in the reciprocal axes of the conventional cell, and run from Γ up to the wave that doubles the primitive cell. A point with * is interpolated, which is least sure for the lowest branches, and can make a real mode imaginary. At ζ = 0 the longitudinal modes have their shift for that direction.", "Wavevectors q are in the reciprocal axes of the conventional cell.", "The vibrations are calculated without spin–orbit coupling, which can shift them with such heavy atoms.", "The remaining notes are on the crystal's structure and ground state.", "Where empty 5f levels set the gap, that in r²SCAN can be far narrower than a hybrid functional's, and we haven't tested it against measurement.", "With spin–orbit coupling a gap in r²SCAN is usually too narrow, so it needn't be nearer the real one than the gap without."], "values": {"has_imaginary_modes": false, "highest_frequency_cm-1": 795, "optical_frequencies_at_gamma_cm-1": [58, 68, 76, 86, 145, 145, 150, 154, 159, 161, 168, 175, 188, 195, 201, 233, 239, 241, 246, 257, 276, 283, 289, 293, 301, 302, 319, 320, 358, 376, 383, 446, 452, 511, 552, 683, 703, 730, 760], "highest_longitudinal_frequency_at_gamma_cm-1": 795, "frequencies_at_zone_boundary_cm-1": {"q = (0, 1/2, 0)": [36, 36, 46, 46, 53, 53, 124, 124, 146, 146, 154, 154, 166, 166, 195, 195, 204, 204, 237, 237, 248, 248, 277, 277, 279, 279, 292, 292, 307, 307, 346, 346, 380, 380, 459, 459, 535, 535, 712, 712, 782, 782], "q = (1/2, 0, 0)": [50, 50, 56, 56, 73, 73, 120, 120, 146, 146, 149, 149, 150, 150, 184, 184, 206, 206, 239, 239, 244, 244, 278, 278, 292, 292, 293, 293, 318, 318, 323, 323, 377, 377, 480, 480, 549, 549, 703, 703, 739, 739], "q = (1/2, 1/2, 0)": [51, 51, 52, 52, 80, 80, 114, 114, 143, 143, 152, 152, 166, 166, 173, 173, 209, 209, 238, 238, 244, 244, 279, 279, 288, 288, 291, 291, 319, 319, 325, 325, 377, 377, 487, 487, 543, 543, 717, 717, 726, 726], "q = (0, 0, 1/2)": [69, 88, 103, 119, 125, 136, 154, 156, 159, 176, 180, 185, 188, 189, 192, 208, 221, 222, 226, 234, 237, 253, 263, 270, 273, 296, 343, 344, 349, 354, 364, 367, 413, 418, 431, 525, 531, 542, 663, 695, 710, 711], "q = (1/2, 1/2, 1/2)": [72, 72, 115, 115, 142, 142, 143, 143, 177, 177, 189, 189, 189, 189, 204, 204, 219, 219, 239, 239, 248, 248, 254, 254, 273, 273, 352, 352, 353, 353, 369, 369, 446, 446, 467, 467, 506, 506, 688, 688, 704, 704], "q = (1/2, 0, 1/2)": [76, 76, 111, 111, 136, 136, 151, 151, 171, 171, 193, 193, 193, 193, 202, 202, 216, 216, 242, 242, 249, 249, 254, 254, 273, 273, 347, 347, 349, 349, 372, 372, 446, 446, 473, 473, 506, 506, 681, 681, 709, 709], "q = (0, 1/2, 1/2)": [80, 80, 111, 111, 136, 136, 146, 146, 166, 166, 185, 185, 191, 191, 198, 198, 226, 226, 235, 235, 236, 236, 266, 266, 288, 288, 339, 339, 349, 349, 367, 367, 422, 422, 477, 477, 528, 528, 692, 692, 704, 704]}, "dispersion_cm-1": {"(ζ, 0, 0)": {"ζ = 0": [0, 0, 0, 58, 68, 79, 86, 145, 145, 150, 154, 159, 161, 168, 175, 195, 201, 205, 233, 239, 241, 246, 272, 276, 283, 289, 293, 302, 303, 319, 320, 358, 376, 383, 446, 511, 540, 552, 683, 703, 730, 782], "ζ = 1/4*": [29, 34, 55, 60, 65, 70, 94, 145, 145, 150, 150, 152, 157, 160, 175, 192, 193, 220, 227, 236, 243, 251, 276, 278, 281, 290, 295, 303, 305, 319, 322, 344, 374, 383, 457, 500, 545, 550, 692, 703, 727, 768], "ζ = 1/2": [50, 50, 56, 56, 73, 73, 120, 120, 146, 146, 149, 149, 150, 150, 184, 184, 206, 206, 239, 239, 244, 244, 278, 278, 292, 292, 293, 293, 318, 318, 323, 323, 377, 377, 480, 480, 549, 549, 703, 703, 739, 739]}, "(0, ζ, 0)": {"ζ = 0": [0, 0, 0, 61, 68, 76, 86, 145, 145, 150, 154, 159, 168, 175, 188, 195, 201, 203, 233, 239, 246, 250, 257, 276, 283, 289, 293, 301, 305, 320, 320, 358, 376, 383, 452, 473, 511, 552, 703, 730, 760, 795], "ζ = 1/4*": [19, 24, 28, 52, 62, 70, 100, 145, 146, 148, 150, 158, 163, 172, 192, 195, 202, 204, 234, 239, 246, 249, 264, 276, 280, 291, 293, 296, 303, 312, 334, 355, 377, 382, 454, 468, 519, 547, 705, 723, 768, 792], "ζ = 1/2": [36, 36, 46, 46, 53, 53, 124, 124, 146, 146, 154, 154, 166, 166, 195, 195, 204, 204, 237, 237, 248, 248, 277, 277, 279, 279, 292, 292, 307, 307, 346, 346, 380, 380, 459, 459, 535, 535, 712, 712, 782, 782]}, "(0, 0, ζ)": {"ζ = 0": [0, 0, 0, 58, 68, 76, 86, 145, 145, 150, 154, 160, 161, 168, 175, 188, 195, 201, 233, 239, 241, 246, 257, 276, 283, 289, 301, 302, 319, 320, 325, 358, 376, 446, 452, 511, 552, 622, 683, 703, 730, 760], "ζ = 1/4*": [50, 63, 63, 70, 132, 142, 146, 148, 150, 170, 173, 173, 175, 183, 192, 196, 199, 199, 216, 219, 239, 248, 254, 287, 302, 307, 309, 316, 333, 338, 341, 353, 421, 431, 441, 511, 538, 585, 673, 703, 719, 734], "ζ = 1/2": [69, 88, 103, 119, 125, 136, 154, 156, 159, 176, 180, 185, 188, 189, 192, 208, 221, 222, 226, 234, 237, 253, 263, 270, 273, 296, 343, 344, 349, 354, 364, 367, 413, 418, 431, 525, 531, 542, 663, 695, 710, 711]}}, "density_of_states": {"bin_width_cm-1": 40, "percent_of_modes": [1, 8, 4, 11, 16, 10, 9, 8, 9, 2, 3, 3, 3, 4, 0, 0, 0, 7, 2, 0]}, "mean_frequency_cm-1": 295, "mean_frequency_by_element_cm-1": {"Na": 184, "U": 160, "O": 384}, "debye_temperature_of_the_mean_frequency_K": 565, "widest_gap_cm-1": 41, "branch_groups": [{"branches": 38, "range_cm-1": [0, 622], "kinetic_energy_percent": {"O": 53, "Na": 32, "U": 15}}, {"branches": 4, "range_cm-1": [663, 795], "kinetic_energy_percent": {"O": 93}}], "zero_point_energy_meV_per_atom": 54.8, "vibrational_free_energy_meV_per_atom": {"50 K": 55, "100 K": 52, "200 K": 41, "298 K": 20, "600 K": -80, "1000 K": -270}, "vibrational_entropy_J_per_K_mol_atoms": {"50 K": 1.8, "100 K": 6.4, "200 K": 16.0, "298 K": 23.6, "600 K": 39.2, "1000 K": 51.5}, "isochoric_heat_capacity_J_per_K_mol_atoms": {"50 K": 3.7, "100 K": 10.0, "200 K": 17.4, "298 K": 20.6, "600 K": 23.6, "1000 K": 24.4}, "isochoric_specific_heat_at_298_K_J_per_g_K": 0.414, "mean_on_site_force_constant_N_per_m": {"Na": 50, "U": 693, "O": 169}, "rms_displacement_along_one_axis_at_298_K_Å": {"Na": 0.115, "U": 0.073, "O": 0.101}, "rms_displacement_along_one_axis_at_0_K_Å": {"Na": 0.066, "U": 0.028, "O": 0.061}, "rms_displacement_by_axis_at_298_K_Å": {"Na": {"a": 0.103, "b": 0.124, "c": 0.116}, "U": {"a": 0.082, "b": 0.08, "c": 0.053}, "O": {"a": 0.102, "b": 0.107, "c": 0.093}}}, "measured": ["Measured: heat capacity 146.7 J/(mol K) (298.15 K, low-temperature calorimetry).", "Measured: heat capacity 146.65 J/(mol K) (α, 298 K, low-temperature calorimetry).", "Measured: heat capacity 146.7 J/(mol K) (α, 298.15 K, low-temperature calorimetry).", "Measured: standard entropy 166.02 J/(mol K) (α, 298 K, low-temperature calorimetry).", "Measured: standard entropy 166 J/(mol K), or 23.71 J/(K·mol of atoms) (298.15 K, low-temperature calorimetry)."], "structure": {"cell": {"a": 5.686, "b": 9.694, "c": 3.51}, "sites": [["Na", "4g", 0.0582, 0.3158, 0], ["U", "2b", 0, 0, 0.5], ["O", "4g", 0.211, 0.0543, 0], ["O", "4h", 0.1459, 0.8216, 0.5]], "relaxed_in": "r²SCAN", "starting_structure": "a calculated one from the Materials Project"}, "ground_state": {"method": "r²SCAN", "program": "dft", "energy_above_hull_meV_per_atom": 0, "magnetic_order": "none"}, "notes_on_the_results": {"notes": ["The zone's boundary is listed only where a wave doubles the cell. The softest mode there has 69% of its kinetic energy on U, 19% on O and 11% on Na, and moves the atoms mostly along a."]}, "run_times": {"this_property": ["r²SCAN single point (14 atoms, 192 k-points): 23 s on 4 vCPUs (Intel Xeon).", "r²SCAN single point, 83 runs: from 11 s (14 atoms, 192 k-points) to 1.8 min (56 atoms, 48 k-points) on 16 vCPUs, summing to 62 min.", "r²SCAN DFPT permittivity and Born charges with their ground state (14 atoms, 80 k-points, 320-point k-mesh for the field's response in a reduced basis, 840-point k-mesh for the sum of the electric susceptibility): 11 min on 4 vCPUs (Intel Xeon Platinum 8259CL).", "phonopy, phonon spectrum and thermal properties from given force constants (14 atoms): 3 s on 4 vCPUs (AMD EPYC).", "phonopy, phonon density of states from given force constants (14 atoms): 2 s on 4 vCPUs (AMD EPYC).", "phonopy, phonon dispersion from given force constants (14 atoms): 2 s on 4 vCPUs (AMD EPYC).", "Together these used 17 vCPU-hours."]}}